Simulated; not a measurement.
{"material": "amorphous SiO₂/largely crystalline HfO₂ with an oxide layer of 75% Zr and 25% Ti", "family": "dipole layers between amorphous silica and largely crystalline hafnia", "design": {"dopant": "Zr", "codopant": "Ti", "share": 25}, "added_cations_1e14_per_cm2": {"Ti": 1.81, "Zr": 5.44}, "method": "Learned potentials made this structure. NEP89 quenched the two films, and PET-MAD relaxed them, and then, with every mass set to 25 u, melted the middle of the stack at 5000 K, held it at 3200 K for 4.5 ps, cooled it to 1400 K in 9 ps and then to 100 K, and relaxed it. r²SCAN at 500 eV (PAW, Γ point, dipole correction) then relaxed it for up to 12 steps, towards 0.12 eV/Å. Atoms tagged 0 stayed where the potentials put them, and those tagged 2 moved as one body. The undoped stacks' and crystalline oxides' values were calculated beforehand in the DFT code, with the same PAW files. A threshold shift is the vacuum step of a blank, which is the same stack with a layer of HfO₂, less this stack's.", "check_against_measurements": "This method missed its check: for six elements, differences between mean shifts were 0.32 V off, where 0.25 was allowed and predicting no change gives 0.44. That supports a large change's direction, and not its size. The other quantities are unchecked. Measured with Ti alone, in other stacks: about +0.25 V for 1 nm of its oxide (Maeng et al., Applied Physics Letters 96, 082905, 2010). No measured shift was compared for Zr.", "limits": "There is no silicon channel, gate metal or fixed charge, and the layer was put at the interface by hand. The potentials have no explicit long-range electrostatics. PET-MAD's energies favour large dipoles more than r²SCAN's do, so it probably exaggerates differences between layers. The slab's free faces can set its gap. The melt's height is fixed by an assumed volume for each oxide, which the added thickness mostly repeats.", "note": "This is one small glass. Its step scatters from glass to glass by 0.6 to 1.2 V, depending on the layer, so only the mean of many is a prediction. A state's shares are as the DFT code divides it among the atoms, and another division would give other shares.", "zero_of_the_shifts": "The blank only adds HfO₂ to HfO₂, which should shift nothing, yet its vacuum step lies 0.26 ± 0.05 V from that of the stack with no layer, for an unknown cause. So the zero of these shifts is unsure by about that much, and those from the blank were mostly more negative than the measured ones. This layer's mean shift is negative from the blank and positive from the stack with no layer, so the calculation doesn't show which way it moves a threshold.", "threshold_shift_of_all_cells_V": {"mean": -0.047, "standard_error": 0.061, "cells": 127, "mean_from_the_stack_with_no_layer": 0.218}, "r2SCAN": {"vacuum_step_hafnia_less_silica_eV": -1.198, "slab_gap_eV": 3.172, "highest_filled_state_shares": {"O": 0.94, "Si": 0.0, "Hf": 0.02, "Ti": 0.0, "Zr": 0.03}, "lowest_empty_state_shares": {"O": 0.18, "Si": 0.0, "Hf": 0.03, "Ti": 0.77, "Zr": 0.02}, "threshold_shift_V": -0.219, "largest_force_left_eV_per_angstrom": 0.07, "dopants": {"Ti": {"effective_coordination_number": 5.43, "oxygen_bond_angstrom": 1.974, "share_of_its_oxygens_on_Si": 0.0, "share_of_its_oxygens_on_Hf": 1.0}, "Zr": {"effective_coordination_number": 5.5, "oxygen_bond_angstrom": 2.088, "share_of_its_oxygens_on_Si": 0.41, "share_of_its_oxygens_on_Hf": 0.56}}, "Si_O_Si_bridges": 41, "oxygens_on_one_Si": 13, "O_O_bonds": 0}, "structure_from_the_learned_potentials": {"cell_angstrom": [10.5, 10.5, 29.0], "elements": "O O O O O O Si O O O O O Si Si O O Si O O Si O O Si Si O O O Si O Si Si O O O O O Si O O O Si O O Si Si Si O Si Si Si Si Si O O Si Si O O O O O Si O O Si O O O O O O O Hf O Hf Hf O Hf Hf Hf O Hf O O O O O O O Hf Hf O Hf Hf O O O O Hf O O O Hf O O O O Hf O O O O O Hf O O O Hf Hf Hf O Hf O O O Hf Hf O O O O O O O O O O Hf Hf O O O Hf O O O Ti Zr O O O O Zr O O O Ti O Zr O Zr O Zr O Zr O O O", "tags": "110111010000111101000011111101010110011010100010111110011111100110000001211121212222122121212111212211212112111221112111122221221122122221211122111111111111111111111111", "positions_angstrom": [[9.651, 3.326, 11.761], [0.652, 4.539, 13.772], [5.738, 10.232, 6.397], [8.632, 9.332, 19.54], [4.771, 6.124, 11.418], [2.304, 1.908, 9.479], [6.43, 6.566, 7.625], [0.129, 8.141, 12.052], [1.25, 0.537, 7.51], [0.655, 1.933, 5.39], [3.642, 8.702, 6.835], [6.142, 5.999, 9.147], [7.354, 5.476, 12.553], [5.2, 6.958, 10.093], [10.07, 1.278, 9.154], [0.004, 9.52, 17.727], [0.728, 7.141, 8.026], [2.878, 4.453, 12.235], [9.621, 7.134, 5.48], [8.644, 1.46, 8.365], [10.139, 5.967, 7.784], [3.02, 0.403, 5.717], [3.458, 5.964, 12.399], [1.834, 0.348, 12.133], [8.486, 9.203, 11.184], [1.728, 10.114, 13.597], [0.31, 0.209, 11.513], [9.021, 6.401, 14.913], [0.461, 9.756, 5.284], [7.058, 8.578, 11.687], [0.999, 1.764, 8.547], [6.438, 4.791, 13.674], [2.16, 6.698, 7.374], [0.928, 7.412, 9.601], [7.456, 4.45, 11.304], [4.944, 6.432, 6.911], [1.363, 0.512, 5.894], [7.981, 2.51, 9.505], [1.648, 0.329, 16.148], [7.773, 0.113, 8.138], [3.509, 0.814, 9.771], [8.379, 9.39, 5.968], [7.238, 7.042, 12.242], [7.14, 9.61, 7.025], [4.124, 10.233, 6.775], [3.674, 7.267, 7.546], [7.61, 1.796, 12.054], [10.28, 2.947, 6.375], [0.914, 7.06, 11.164], [9.831, 9.538, 12.043], [2.989, 3.092, 13.094], [8.182, 2.963, 11.073], [2.574, 3.03, 14.656], [0.056, 8.493, 7.431], [9.87, 8.713, 5.978], [5.753, 3.456, 14.288], [2.215, 1.932, 12.298], [0.158, 5.641, 11.345], [6.652, 2.1, 14.403], [9.473, 10.01, 13.583], [2.067, 8.387, 15.503], [9.252, 5.818, 6.427], [8.962, 2.128, 6.913], [5.977, 8.339, 10.496], [10.209, 4.651, 12.523], [9.746, 4.379, 5.784], [3.961, 7.389, 9.141], [6.796, 8.162, 7.689], [7.65, 5.815, 6.833], [4.055, 0.388, 8.268], [0.745, 3.134, 7.69], [4.819, 1.32, 10.581], [5.182, 6.557, 22.185], [8.671, 6.791, 20.056], [5.147, 0.33, 18.317], [6.338, 7.819, 16.339], [5.181, 2.673, 23.658], [6.927, 8.18, 19.568], [3.431, 3.969, 23.289], [1.606, 0.419, 18.24], [1.682, 2.673, 23.661], [6.933, 9.22, 23.286], [10.432, 0.19, 21.9], [6.931, 2.719, 21.704], [6.953, 1.483, 18.044], [5.184, 7.925, 23.656], [5.181, 10.365, 23.711], [10.09, 7.578, 14.94], [3.43, 2.718, 21.704], [3.265, 6.836, 15.815], [3.432, 9.219, 23.286], [8.612, 1.502, 20.053], [6.929, 3.969, 23.288], [1.627, 5.576, 18.359], [8.83, 3.982, 19.818], [5.222, 4.059, 19.909], [3.432, 0.191, 21.897], [1.668, 2.813, 16.99], [8.68, 6.555, 22.186], [10.435, 7.97, 21.7], [4.509, 0.952, 16.213], [1.612, 4.113, 19.815], [10.432, 9.217, 23.287], [10.285, 1.576, 18.252], [3.433, 5.442, 21.899], [6.668, 9.394, 17.67], [4.186, 0.309, 13.477], [1.681, 6.555, 22.184], [10.441, 6.777, 18.155], [7.234, 6.92, 17.985], [9.718, 2.502, 14.872], [8.682, 7.924, 23.657], [8.681, 10.366, 23.715], [6.995, 2.839, 19.612], [3.656, 4.41, 18.047], [1.677, 6.859, 20.071], [10.432, 2.717, 21.706], [8.687, 0.325, 18.135], [10.429, 8.222, 19.538], [3.387, 3.088, 19.716], [1.623, 1.638, 20.023], [5.183, 1.306, 22.186], [3.433, 7.968, 21.702], [1.681, 5.115, 23.712], [5.181, 5.115, 23.713], [3.576, 2.761, 16.457], [1.681, 1.305, 22.188], [8.683, 2.674, 23.661], [2.987, 7.095, 17.956], [5.23, 6.723, 19.836], [8.678, 5.115, 23.715], [6.93, 5.441, 21.899], [1.591, 9.422, 19.745], [6.935, 7.97, 21.701], [1.681, 7.923, 23.655], [6.934, 0.193, 21.898], [1.682, 10.364, 23.714], [3.322, 8.301, 19.526], [10.43, 3.969, 23.29], [6.929, 4.395, 18.159], [3.519, 1.72, 18.286], [3.392, 9.739, 18.029], [8.684, 1.306, 22.189], [10.429, 5.441, 21.901], [4.673, 8.546, 15.52], [5.091, 6.312, 16.775], [10.461, 2.925, 19.587], [0.274, 9.437, 15.373], [1.812, 5.471, 16.259], [5.057, 3.84, 15.651], [8.887, 5.501, 13.33], [2.4, 6.993, 11.753], [3.365, 10.094, 15.129], [8.844, 0.101, 16.021], [5.276, 1.513, 20.048], [4.676, 2.913, 13.118], [5.361, 5.357, 18.491], [9.262, 5.242, 16.006], [8.788, 5.454, 18.363], [10.43, 4.227, 17.986], [5.61, 0.978, 12.369], [3.734, 6.266, 13.943], [8.481, 1.2, 14.359], [6.514, 9.684, 12.715], [0.527, 3.854, 15.744], [7.566, 7.079, 15.021], [2.788, 10.3, 10.879], [5.194, 9.296, 19.755]]}, "structure_after_r2SCAN": {"cell_angstrom": [10.5, 10.5, 29.0], "elements": "O O O O O O Si O O O O O Si Si O O Si O O Si O O Si Si O O O Si O Si Si O O O O O Si O O O Si O O Si Si Si O Si Si Si Si Si O O Si Si O O O O O Si O O Si O O O O O O O Hf O Hf Hf O Hf Hf Hf O Hf O O O O O O O Hf Hf O Hf Hf O O O O Hf O O O Hf O O O O Hf O O O O O Hf O O O Hf Hf Hf O Hf O O O Hf Hf O O O O O O O O O O Hf Hf O O O Hf O O O Ti Zr O O O O Zr O O O Ti O Zr O Zr O Zr O Zr O O O", "tags": "110111010000111101000011111101010110011010100010111110011111100110000001211121212222122121212111212211212112111221112111122221221122122221211122111111111111111111111111", "positions_angstrom": [[9.558, 3.106, 11.588], [0.552, 4.236, 13.599], [5.738, 10.232, 6.397], [8.476, 8.832, 19.259], [4.691, 5.883, 11.308], [2.299, 1.888, 9.478], [6.43, 6.566, 7.625], [0.028, 7.786, 12.057], [1.25, 0.537, 7.51], [0.655, 1.933, 5.39], [3.642, 8.702, 6.835], [6.142, 5.999, 9.147], [7.22, 5.219, 12.489], [5.146, 6.876, 10.105], [10.063, 1.314, 9.165], [-0.14, 9.056, 17.434], [0.728, 7.141, 8.026], [2.776, 4.119, 11.982], [9.621, 7.134, 5.48], [8.644, 1.46, 8.365], [10.139, 5.967, 7.784], [3.02, 0.403, 5.717], [3.373, 5.612, 12.243], [1.778, 0.025, 11.932], [8.433, 8.881, 11.099], [1.713, 9.718, 13.338], [0.268, -0.175, 11.299], [8.901, 6.016, 14.76], [0.461, 9.756, 5.284], [7.026, 8.367, 11.749], [0.999, 1.764, 8.547], [6.337, 4.501, 13.626], [2.16, 6.698, 7.374], [0.904, 7.359, 9.605], [7.29, 4.196, 11.253], [4.944, 6.432, 6.911], [1.363, 0.512, 5.894], [7.869, 2.458, 9.408], [1.541, -0.078, 15.903], [7.773, 0.113, 8.138], [3.475, 0.759, 9.735], [8.379, 9.39, 5.968], [7.113, 6.788, 12.192], [7.14, 9.61, 7.025], [4.124, 10.233, 6.775], [3.674, 7.267, 7.546], [7.587, 1.503, 11.889], [10.28, 2.947, 6.375], [0.856, 6.807, 11.104], [9.798, 9.206, 11.921], [2.864, 2.795, 12.904], [8.071, 2.758, 10.99], [2.428, 2.707, 14.459], [0.056, 8.493, 7.431], [9.87, 8.713, 5.978], [5.629, 3.152, 14.175], [2.088, 1.614, 12.158], [0.105, 5.378, 11.167], [6.519, 1.784, 14.182], [9.476, 9.693, 13.453], [1.932, 7.975, 15.253], [9.252, 5.818, 6.427], [8.962, 2.128, 6.913], [5.834, 8.258, 10.649], [10.126, 4.404, 12.349], [9.746, 4.379, 5.784], [3.961, 7.389, 9.141], [6.796, 8.162, 7.689], [7.65, 5.815, 6.833], [4.055, 0.388, 8.268], [0.745, 3.134, 7.69], [4.757, 1.252, 10.582], [5.005, 6.04, 21.906], [8.494, 6.29, 19.789], [4.98, -0.148, 18.052], [6.17, 7.389, 16.105], [5.004, 2.156, 23.379], [6.768, 7.687, 19.307], [3.254, 3.452, 23.009], [1.459, -0.041, 17.988], [1.505, 2.157, 23.382], [6.756, 8.703, 23.007], [10.255, -0.327, 21.621], [6.754, 2.202, 21.425], [6.772, 1.033, 17.777], [5.007, 7.408, 23.377], [5.004, 9.848, 23.431], [9.983, 7.163, 14.821], [3.252, 2.201, 21.424], [3.084, 6.407, 15.613], [3.254, 8.703, 23.007], [8.414, 1.0, 19.777], [6.752, 3.452, 23.009], [1.452, 5.095, 18.117], [8.647, 3.484, 19.541], [5.042, 3.558, 19.647], [3.254, -0.326, 21.617], [1.505, 2.384, 16.783], [8.502, 6.038, 21.907], [10.258, 7.453, 21.421], [4.359, 0.506, 15.964], [1.418, 3.628, 19.574], [10.255, 8.7, 23.008], [10.114, 1.096, 18.0], [3.256, 4.925, 21.62], [6.51, 8.944, 17.422], [4.145, -0.089, 13.247], [1.504, 6.038, 21.905], [10.267, 6.302, 17.9], [7.102, 6.47, 17.709], [9.581, 2.095, 14.633], [8.505, 7.407, 23.378], [8.504, 9.849, 23.436], [6.81, 2.368, 19.344], [3.456, 3.956, 17.816], [1.502, 6.369, 19.809], [10.255, 2.2, 21.427], [8.49, -0.135, 17.901], [10.26, 7.731, 19.277], [3.196, 2.609, 19.458], [1.465, 1.153, 19.748], [5.006, 0.789, 21.906], [3.256, 7.452, 21.422], [1.504, 4.598, 23.432], [5.004, 4.598, 23.434], [3.403, 2.304, 16.225], [1.504, 0.788, 21.909], [8.506, 2.158, 23.382], [2.8, 6.636, 17.717], [5.071, 6.221, 19.565], [8.501, 4.598, 23.435], [6.753, 4.924, 21.619], [1.409, 8.94, 19.478], [6.758, 7.453, 21.421], [1.504, 7.407, 23.376], [6.757, -0.324, 21.619], [1.505, 9.848, 23.434], [3.147, 7.832, 19.273], [10.253, 3.452, 23.011], [6.747, 3.929, 17.902], [3.351, 1.244, 18.032], [3.225, 9.269, 17.781], [8.506, 0.79, 21.91], [10.252, 4.925, 21.621], [4.524, 8.1, 15.251], [4.92, 5.892, 16.556], [10.284, 2.451, 19.316], [0.135, 9.021, 15.243], [1.635, 5.044, 16.035], [4.938, 3.414, 15.565], [8.795, 5.216, 13.17], [2.329, 6.711, 11.711], [3.241, 9.646, 14.856], [8.647, -0.299, 15.818], [5.102, 1.01, 19.778], [4.549, 2.633, 13.002], [5.172, 4.871, 18.225], [9.069, 4.809, 15.807], [8.606, 4.983, 18.093], [10.254, 3.754, 17.733], [5.572, 0.737, 12.305], [3.656, 5.755, 13.805], [8.324, 0.779, 14.161], [6.675, 9.514, 12.835], [0.362, 3.423, 15.527], [7.458, 6.72, 14.824], [2.757, 10.107, 10.668], [5.03, 8.795, 19.485]]}, "run_times": ["melt and quench of 2 cells with the learned potential PET-MAD, 64 runs (168 atoms): 2,771 to 4,837 s each on 4 vCPUs (AMD EPYC, Intel Xeon).", "r²SCAN relaxation, 128 runs (168 atoms): 106 to 725 s each on 16 vCPUs (AMD EPYC, Intel Xeon).", "HSE06 single point, 4 runs (168 atoms): 511 to 561 s each on 16 vCPUs (AMD EPYC)."]}